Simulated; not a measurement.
{"formula": "InGaThBr6", "space_group": "P-31c", "property": "orbital make-up of the electronic states", "method": {"name": "r²SCAN+rVV10, with Löwdin's projections of the states", "program": "our DFT code", "known_error": "In our tests on 61 crystals, our DFT code and VASP agreed within 0.05 eV on a centre and 1 point on a share nine times in ten, but another choice of orbitals often changes a share by 10 to 60% of itself, and typically moves a centre by 0.1 eV, or by 0.3 for an early metal's d and 0.7 for a metal's p."}, "notes": ["Our DFT code projects the states on free atoms' orbitals, made orthogonal by Löwdin's method, and our own script averages over energy, so counts and shares are approximate.", "A shell's centre is the mean energy of the middle 80% of its filled states, over all its element's atoms, and its marks are the means around their 10% and 90% points. Its count includes its share of the bonds, so a formally empty shell has one too.", "Energies are from the valence-band top, and states are counted down to −12 eV, or −17 for In 5s, In 5p, Ga 4s, Ga 4p, Th 6d and Br 4p. A shell may have gaps between its marks, so its centre is a mean and needn't be a level. Weight in a distant band can pull a mark far out, and the centre too.", "The shares of the highest filled and the lowest empty state are means over any states that are degenerate with them. Those within 0.3 eV can differ, since a flatter band nearby can outweigh that state.", "In reality the 5f states of Th are much changed by spin–orbit coupling and by correlation, which are left out, so their figures are only a rough guide.", "The rest of the states lies in shells that aren't named, such as most elements' outer s, or in no orbital, as between the atoms. Most metals' empty p shells aren't projected on, so their neighbours' counts and shares take in part of that weight.", "The d shell of Th is wide enough to take in part of the neighbours' states, so its weight in the filled states can be too high.", "The f shell of Th is empty in the free atom, so its count is mixed in from other states, and its weight in the filled states depends much on the projection.", "r²SCAN puts the empty f levels of Th too low, so their share of the lowest empty states can be too high.", "These states are calculated without spin–orbit coupling, which would split Br 4p, In 5p, Th 5f and Th 6d.", "The remaining notes are on the crystal's structure and ground state.", "The gap of a halide in r²SCAN+rVV10 is typically 25 to 35% too narrow, by our tests.", "With spin–orbit coupling a gap in r²SCAN+rVV10 is usually too narrow, so it needn't be nearer the real one than the gap without."], "values": {"filled_shells": {"In 5s": {"electrons_per_atom": 1.9, "centre_eV": -2.44, "lower_mark_eV": -4.7, "upper_mark_eV": -0.4}, "In 5p": {"electrons_per_atom": 0.8, "centre_eV": null, "lower_mark_eV": null, "upper_mark_eV": -2.2}, "Ga 4s": {"electrons_per_atom": 2.0, "centre_eV": -3.08, "lower_mark_eV": -5.1, "upper_mark_eV": -0.5}, "Ga 4p": {"electrons_per_atom": 0.9, "centre_eV": null, "lower_mark_eV": null, "upper_mark_eV": -2.2}, "Th 6d": {"electrons_per_atom": 2.1, "centre_eV": null, "lower_mark_eV": null, "upper_mark_eV": -1.7}, "Th 5f": {"electrons_per_atom": 0.6, "centre_eV": -2.13, "lower_mark_eV": -3.0, "upper_mark_eV": -0.7}, "Br 4p": {"electrons_per_atom": 5.3, "centre_eV": -2.61, "lower_mark_eV": -3.9, "upper_mark_eV": -1.6}}, "shares_within_0.3_eV_of_the_valence_band_top_percent": {"Br 4p": 44, "In 5s": 27, "Ga 4s": 18, "Th 6d": 4, "Th 5f": 3, "Ga 4p": 1, "the rest": 2}, "shares_within_0.3_eV_of_the_conduction_band_bottom_percent": {"Th 5f": 85, "In 5p": 5, "Th 6d": 4, "Br 4p": 2, "Ga 4p": 1, "the rest": 2}, "shares_of_the_highest_filled_state_percent": {"Br 4p": 44, "Ga 4s": 24, "In 5s": 22, "Th 5f": 5, "Th 6d": 4, "the rest": 1}, "shares_of_the_lowest_empty_state_percent": {"Th 5f": 87, "In 5p": 6, "Ga 4p": 3, "Br 4p": 1, "the rest": 2}}, "structure": {"cell": {"a": 7.721, "c": 13.042}, "sites": [["In", "2b", 0, 0, 0], ["Ga", "2c", "1/3", "2/3", 0.25], ["Th", "2d", "2/3", "1/3", 0.25], ["Br", "12i", 0.0216, 0.3719, 0.6263]], "relaxed_in": "r²SCAN+rVV10", "starting_structure": "a calculated one from the Alexandria database"}, "ground_state": {"method": "r²SCAN+rVV10", "program": "our DFT code", "energy_above_hull_meV_per_atom": 84, "magnetic_order": "none"}, "notes_on_the_results": {"notes": ["Part of In 5p lies far down, among the s bands, which pull its lower mark down to −14.6 eV, and can pull its centre too, which comes out at −4.73 eV, so neither is given as a value.", "Part of Ga 4p lies far down, among the s bands, which pull its lower mark down to −14.6 eV, and can pull its centre too, which comes out at −4.47 eV, so neither is given as a value.", "Part of Th 6d lies far down, among the s bands, which pull its lower mark down to −14.8 eV, and can pull its centre too, which comes out at −4.42 eV, so neither is given as a value."]}, "run_times": {"this_property": ["Our DFT code, r²SCAN+rVV10 single point with density of states (18 atoms, 48 k-points, 405-point k-mesh for the density of states): 81 s on 16 vCPUs (Intel Xeon)."]}}